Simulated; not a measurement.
{"formula": "Li2Cr2O7·2H2O", "space_group": "C2/c", "property": "dielectric response", "method": {"name": "r²SCAN perturbation theory, at 0 K", "program": "dft", "known_error": "In our tests against measurements, in r²SCAN, electronic permittivities under 5, in transition metals' compounds, were typically 10% off (4 crystals), and static ones under 20 were 4% off (85, mostly measured at room temperature), but no tested crystal was molecular or hydrogen-bonded."}, "notes": ["Harmonic stretches of bonds to H lie several per cent above the real ones.", "Any group that turns in the real crystal, and would add to the static permittivity, is held here in one orientation.", "The indices and the reflectance, at normal incidence, hold well below the gap and above the vibrations, and the polarisability is by Clausius and Mossotti's relation. A single permittivity is a mean over directions, and the single index and the reflectance follow from the mean electronic permittivity. The principal indices are listed lowest first, and the birefringence is their spread.", "Tensors have x along a and y in the plane of a and b, and a Born tensor is that of the atom at its site's listed position, with a row for each direction of the field. An element's sites are numbered in the structure's order.", "The listed frequencies are harmonic, at Γ and transverse, with each degenerate set given once. Stability away from Γ wasn't calculated.", "The remaining notes are on the crystal's structure and ground state.", "In a chromate or an alkali metal's vanadate, the gap in r²SCAN can be too wide, as four were by 15 to 23% in our tests."], "caution": "The crystal's structure or ground state is in some doubt; see the notes after the results.", "structure": {"cell": {"a": 7.443, "b": 7.714, "c": 12.672, "beta": 95.91}, "sites": [["Li", "4c", 0.25, 0.25, 0], ["Li", "4e", 0, 0.7333, 0.25], ["Cr", "8f", 0.1283, 0.366, 0.3602], ["O", "4e", 0, 0.4645, 0.25], ["O", "8f", 0.0053, 0.298, 0.0584], ["O", "8f", 0.1027, 0.1164, 0.8697], ["O", "8f", 0.2456, 0.208, 0.3192], ["O", "8f", 0.2388, 0.0125, 0.0861], ["H", "8f", 0.0025, 0.0671, 0.6013], ["H", "8f", 0.1706, 0.0143, 0.8513]], "relaxed_in": "r²SCAN", "starting_structure": "a calculated one from the Materials Project"}, "values": {"static_permittivity": 6.6, "electronic_permittivity": 2.93, "ionic_permittivity": 3.67, "refractive_index": 1.71, "principal_refractive_indices": [1.688, 1.689, 1.756], "birefringence": 0.068, "reflectance_below_the_gap": 0.069, "electronic_polarisability_Å3_per_formula_unit": 16.9, "static_permittivity_tensor": [[7.05, 0, 0.42], [0, 6.33, 0], [0.42, 0, 6.42]], "electronic_permittivity_tensor": [[3.0, 0, 0.11], [0, 2.85, 0], [0.11, 0, 2.93]], "born_charges_e": [{"site": "Li1", "mean": 1.44, "tensor": [[1.41, -0.3, 0.09], [-0.07, 1.49, -0.05], [-0.47, -0.17, 1.43]]}, {"site": "Li2", "mean": 1.16, "tensor": [[1.33, 0, -0.31], [0, 1.22, 0], [-0.17, 0, 0.93]]}, {"site": "Cr", "mean": 2.98, "tensor": [[3.0, -0.17, 0.38], [0.08, 2.61, 0.06], [0.4, -0.51, 3.33]]}, {"site": "O1", "mean": -1.77, "tensor": [[-1.4, 0, -1.49], [0, -0.93, 0], [-1.5, 0, -2.98]]}, {"site": "O2", "mean": -1.1, "tensor": [[-1.42, 0.35, 0.67], [0.39, -0.59, -0.4], [0.84, -0.44, -1.3]]}, {"site": "O3", "mean": -1.06, "tensor": [[-1.22, 0.02, 0.02], [0.3, -0.98, -0.07], [-0.01, -0.03, -0.99]]}, {"site": "O4", "mean": -1.11, "tensor": [[-1.09, 0.74, 0.36], [0.73, -1.6, -0.36], [0.21, -0.2, -0.65]]}, {"site": "O5", "mean": -1.23, "tensor": [[-1.34, 0.74, -0.53], [0.75, -1.49, 0.5], [-0.48, 0.48, -0.88]]}, {"site": "H1", "mean": 0.57, "tensor": [[1.0, -0.05, -0.05], [0.21, 0.26, -0.05], [0.14, -0.14, 0.44]]}, {"site": "H2", "mean": 0.55, "tensor": [[0.4, 0.02, 0], [-0.25, 0.89, 0.1], [-0.04, 0.02, 0.37]]}], "infrared_active_frequencies_cm-1": [47, 64, 90, 91, 113, 115, 157, 171, 191, 200, 212, 223, 227, 237, 246, 248, 271, 274, 301, 311, 316, 343, 346, 368, 373, 394, 397, 403, 404, 432, 438, 525, 537, 588, 665, 680, 712, 789, 806, 954, 965, 991, 994, 1023, 1042, 1663, 1664, 3518, 3522, 3549, 3551], "permittivity_that_each_adds": [0.01, 0.02, 0.05, 0.21, 0.02, 0.04, 0.15, 0.09, 0.56, 0.03, 0.0, 0.01, 0.29, 0.01, 0.03, 0.01, 0.22, 0.17, 0.26, 0.19, 0.01, 0.0, 0.03, 0.02, 0.09, 0.01, 0.0, 0.02, 0.0, 0.11, 0.0, 0.28, 0.0, 0.01, 0.0, 0.22, 0.14, 0.0, 0.1, 0.01, 0.04, 0.02, 0.05, 0.07, 0.0, 0.0, 0.02, 0.0, 0.01, 0.01, 0.0], "other_optical_frequencies_cm-1": [50, 53, 62, 78, 84, 94, 96, 106, 126, 158, 194, 204, 212, 214, 231, 234, 241, 249, 249, 340, 371, 382, 396, 399, 402, 406, 421, 428, 513, 520, 586, 683, 694, 745, 783, 860, 953, 964, 984, 987, 1028, 1034, 1659, 1659, 3515, 3519, 3549, 3550], "highest_polar_longitudinal_frequency_cm-1": 3572}, "ground_state": {"method": "r²SCAN", "program": "dft", "energy_above_hull_meV_per_atom": 0, "magnetic_order": "none"}, "notes_on_the_results": {"notes": ["Of the 3.67 that the ions add to the mean permittivity, 0.56 comes from the vibration at 191 cm⁻¹ (kinetic energy 64% Li and 28% O). The lowest vibration that adds 0.1 or more is at 91 cm⁻¹ (81% O and 15% Cr), and adds 0.21. The polar vibrations' mean frequency, weighted by what each adds and taken over inverse squares, is 218 cm⁻¹. That leaves out those under 91 cm⁻¹, which together add only 0.08.", "The lowest optical vibration's kinetic energy is 68% O and 28% Cr, and the highest one's 93% H.", "The structure's symmetry forbids piezoelectricity.", "The remaining notes are on the crystal's structure and ground state.", "Learned potentials relaxed some other structures of this formula and put them higher, and DFT didn't calculate them, so one may still be lower."]}, "run_times": {"this_property": ["r²SCAN DFPT Γ-point phonons, permittivity and Born charges with their ground state (34 atoms, 30 k-points, further k-points of its own for the field's response): 1.8 min on 16 vCPUs (Intel Xeon)."]}}